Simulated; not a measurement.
{"formula": "HfFe4Sb", "space_group": "F-43m", "property": "plasma frequency and Fermi velocity", "method": {"name": "r²SCAN", "program": "The DFT code and BoltzTraP2 26.3.1", "known_error": "In our tests on 28 metals, its plasma frequencies missed the measured ones by 13% in the median and were mostly too high, most of all in the magnets Fe and FeSn, at 1.7 and 2.6 times the measured."}, "notes": ["BoltzTraP2 interpolated the bands from 84 irreducible k-points. The sums over the Fermi surface are at 300 K, without spin–orbit coupling. The plasma frequency is Drude's, unscreened. All electrons are taken to have one mean free path λ, which isn't calculated. Correlations that make electrons heavier are left out.", "These are the figures of the magnetic order that is given, and can change much with that order.", "The remaining notes are on the crystal's structure and ground state.", "r²SCAN puts the magnetic metals Cr, Fe and Co too low in energy beside many of their compounds, so one that has been made can seem unstable, most of all where that element is among its competing phases.", "r²SCAN can give a metal moments that are too large, or that the real one lacks, and can choose the wrong order."], "structure": {"cell": {"a": 7.039}, "sites": [["Hf", "4a", 0, 0, 0], ["Fe", "16e", 0.6257, 0.6257, 0.6257], ["Sb", "4c", 0.25, 0.25, 0.25]], "relaxed_in": "r²SCAN", "starting_structure": "a calculated one from the Alexandria database"}, "values": {"plasma_frequency_eV": 1.52, "rms_fermi_velocity_1e5_m_per_s": 2.54, "resistivity_times_mean_free_path_1e-16_ohm_m2": 63.8, "spin_polarisation_of_current_percent": -5}, "ground_state": {"method": "r²SCAN", "program": "dft", "energy_above_hull_meV_per_atom": 85, "magnetic_order": "ferrimagnetic"}, "notes_on_the_results": {"notes": ["The mean plasma frequency is 1.05 eV for the majority spin and 1.10 eV for the minority spin, which add in squares. In these sums the two spins have 0.01 and 0.19 states per eV and atom, with root-mean-square velocities of 6.65 and 1.91 × 10⁵ m/s. With one relaxation time, the current's spin polarisation is 5%, in favour of the minority spin."]}, "run_times": {"this_property": ["r²SCAN single point with band energies, 2 runs (6 atoms, 1,024 k-points, spin-polarised): 31 s (bands at 45 k-points) and 41 s (bands at 84 k-points) on 4 vCPUs (Intel Xeon).", "r²SCAN single point with band energies (6 atoms, 1,024 k-points, bands at 320 k-points, spin-polarised): 32 s on 16 vCPUs (Intel Xeon).", "BoltzTraP2, band interpolation and Boltzmann transport, 2 runs (6 atoms): 6 s (9 bands, 45 irreducible k-points) and 6 s (8 bands, 84 irreducible k-points) on 4 vCPUs (AMD EPYC).", "Together these used 14 vCPU-minutes."]}}